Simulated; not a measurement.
{"formula": "Li2ZrF6", "space_group": "P2_1/c", "property": "relaxed structure and formation energy", "method": {"name": "r²SCAN", "program": "dft", "known_error": "On oxides and halides in our tests, it missed measured formation enthalpies by 0.07 eV per atom and volumes by 1% on average. Its competing phases and elements may have used any of our builds. Put on one zero, their energies agreed within 0.13 meV per atom in nine of ten, but about one magnetic run in fifty ended in another state."}, "notes": ["The hull is built from a list of measured and predicted phases of these elements, in the same method. Most of those were relaxed by a learned potential and then loosely by DFT, which in a few left the potential's cell as it was.", "In our tests the cohesive energies of 22 transition metals missed by 0.4 eV per atom on average, and a compound carries its elements' errors in proportion.", "A label such as Li1 counts that element's sites, in the structure's order.", "The measured crystal that matches it was made under high pressure, and may be only metastable at normal pressure.", "The formation energy is relative to bcc Li, ω-Zr (lower in r²SCAN than its usual form) and F₂ molecules.", "The gap of a halide in r²SCAN is typically 25 to 35% too narrow, by our tests."], "structure": {"cell": {"a": 7.444, "b": 4.904, "c": 10.898, "beta": 107.04}, "sites": [["Li", "4e", 0.0369, 0.0339, 0.1601], ["Li", "4e", 0.4078, 0.0021, 0.8057], ["Zr", "4e", 0.2547, 0.0115, 0.5015], ["F", "4e", 0.0454, 0.7292, 0.0428], ["F", "4e", 0.1024, 0.6343, 0.8237], ["F", "4e", 0.2472, 0.1388, 0.902], ["F", "4e", 0.249, 0.2582, 0.1546], ["F", "4e", 0.3993, 0.7296, 0.1541], ["F", "4e", 0.4549, 0.686, 0.9259]], "relaxed_in": "r²SCAN", "before_relaxation": {"source": "a measured one from the Crystallography Open Database", "space_group": "P2_1/c", "cell": {"a": 7.422, "b": 4.949, "c": 10.969, "beta": 106.95}, "sites": [["Li", "4e", 0.0381, 0.019, 0.1717], ["Li", "4e", 0.4071, 0.018, 0.8056], ["Zr", "4e", 0.252, 0.014, 0.5009], ["F", "4e", 0.0466, 0.7288, 0.0468], ["F", "4e", 0.1043, 0.6422, 0.8242], ["F", "4e", 0.245, 0.1479, 0.898], ["F", "4e", 0.251, 0.2458, 0.1503], ["F", "4e", 0.3948, 0.7163, 0.1533], ["F", "4e", 0.4537, 0.6885, 0.9299]]}}, "values": {"formation_energy_eV_per_atom": -3.692, "energy_above_hull_meV_per_atom": 0, "cohesive_energy_eV_per_atom": 5.26, "band_gap_eV": 7.05, "gap_is_direct": false, "least_direct_gap_eV": 7.09, "density_g_per_cm3": 3.83, "volume_Å3_per_atom": 10.57, "magnetic_order": "none", "dimensions_of_bonding": 3, "is_polar": false, "nearest_neighbours_Å": {"Li–F": 1.89, "Zr–F": 2.02}, "neighbours": {"Li1": "6 F at 1.89 to 2.41 Å [LiF₆ octahedron, uneven bonds, angles 72 to 107°]", "Li2": "5 F at 1.90 to 2.09 Å [distorted LiF₅ square pyramid]", "Zr": "8 F at 2.02 to 2.39 Å", "F1": "2 Li at 1.98 and 2.41 Å and 2 Zr at 2.11 and 2.39 Å", "F2, F4 and F5": "2 Li at 1.89 to 2.09 Å and 1 Zr at 2.03 to 2.07 Å", "F3": "2 Li at 1.93 and 2.19 Å and 1 Zr at 2.02 Å", "F6": "1 Li at 1.99 Å and 2 Zr at 2.13 and 2.24 Å"}, "shortest_distances_of_other_pairs_Å": {"Li–Zr": 3.17, "Li–Li": 3.22, "Zr–Zr": 3.66}, "lowest_mixture_of_other_formulas": [{"formula": "Li4ZrF8", "space_group": "Pnma", "share_of_atoms": 0.722, "formation_energy_eV_per_atom": -3.538, "structure_is_from": "the Materials Project"}, {"formula": "ZrF4", "space_group": "P2_1/c", "share_of_atoms": 0.278, "formation_energy_eV_per_atom": -4.045, "structure_is_from": "the Materials Project"}], "energy_above_that_mixture_meV_per_atom": -13}, "measured": ["Measured at 293 K: a = 7.422 Å, b = 4.949 Å, c = 10.969 Å and β = 106.95° (Grzechnik and Gesland, Zeitschrift für Kristallographie - New Crystal Structures 218, 3, 2003; COD 8100295). That crystal was made under high pressure. The relaxed volume is 1.3% smaller. In the measured cell, the relaxed fractional coordinates put every atom within 0.15 Å of its measured place.", "Measured: volume 10.71 Å³/atom (293 K, diffraction)."], "notes_on_the_results": {"notes": ["DFT reaches this structure both by itself and after a learned potential has taken the relaxation's first steps. No distortion of lower symmetry was looked for, except any that an order of spins or orbitals brings, so the crystal may be unstable against one.", "Through its 6 F, Li1 shares edges with 1 Li and 3 Zr, and corners with 4 Li (Li–F–Li 113 to 125°) and 2 Zr. Through its 5 F, Li2 shares an edge with 1 Zr, and corners with 4 Li (Li–F–Li 111 to 125°) and 4 Zr. Through its 8 F, Zr shares edges with 4 Li and 2 Zr, and corners with 6 Li.", "Another structure of this formula, one from the Materials Project in space group P-31m, lies 4 meV per atom above the crystal, which counts as a tie, and its volume is about 4% larger.", "The relaxed crystal is itself among the listed phases, one from the Materials Project, and the Materials Project or the COD lists a sample in its space group.", "No moments survive from a start with parallel spins.", "The band gap is indirect, from Γ to a point near k = (0, 0.43, 0). The least direct gap lies at a point near k = (0, 0.33, 0). Here k is in the reciprocal axes of the conventional cell."]}, "run_times": {"relaxation_and_ground_state": ["The learned potential PET-MAD, first guess at the structure, which DFT may not use (36 atoms): 19 s on 4 vCPUs (Intel Xeon).", "r²SCAN single point, 3 runs (36 atoms): from 7 s (24 k-points, spin-polarised) to 11 s (120 k-points) on 16 vCPUs (AMD EPYC), summing to 27 s.", "r²SCAN relaxation, 2 runs (36 atoms, 5 steps): 9 s (18 k-points) and 12 s (24 k-points) on 16 vCPUs (AMD EPYC).", "r²SCAN single point with band energies, 3 runs (36 atoms, 24 k-points): from 7 s (bands at 10 k-points) to 17 s (bands at 80 k-points) on 16 vCPUs (AMD EPYC), summing to 35 s.", "Together these used 23 vCPU-minutes."]}}